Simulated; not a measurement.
{"formula": "Ba2MgZn3", "space_group": "Cmcm", "property": "optical response and colour of a metal", "method": {"name": "r²SCAN", "program": "dft", "known_error": "In our tests on 21 metals, its reflectance near 633 nm missed the measured one by 4 percentage points in the median, but by 19 to 28 in copper, TiN and AuAl₂, and in an earlier test by 38 in VN."}, "notes": ["The spectrum is that of independent particles, without local fields or spin–orbit coupling. The free electrons' damping isn't calculated, but taken as 0.1 eV. The transitions between bands are smeared by 0.1 eV, and their lifetimes, which would smooth peaks and dips, are left out.", "A reflectance is a flat surface's at normal incidence, and the colour is that of its mirror reflection in daylight. They and ε are means over polarisations. The film is free-standing and has that mean ε, and the sunlight is AM1.5G. The sphere is far smaller than the wavelength, and a value for a range is a mean over photon energy. The dip is the lowest clear local minimum from 390 to 750 nm, and its place is only rough.", "The lowest plasmon is taken as the first energy at which ε₁ rises through zero with an ε₂ under 2, or under 5 if that zero is sharp. The strongest peak of energy loss can lie far higher. Over 8 eV ε₁ often grazes zero, so the plasmon can be many eV wide, and another zero could have counted. Its energy hasn't been tested against measurement."], "structure": {"cell": {"a": 16.341, "b": 8.055, "c": 5.347}, "sites": [["Ba", "8g", 0.1593, 0.3162, 0.25], ["Mg", "4c", 0, 0.674, 0.25], ["Zn", "4a", 0, 0, 0], ["Zn", "8g", 0.1316, 0.9169, 0.25]], "relaxed_in": "r²SCAN", "starting_structure": "a calculated one from the Alexandria database"}, "values": {"unscreened_plasma_energy_of_free_electrons_eV": 2.84, "least_unscreened_plasma_energy_over_polarisations_eV": 1.4, "polarisation_of_plasmon_and_onset": "along c", "lowest_plasmon_eV": 9.39, "interband_onset_eV": null, "reflectance_percent": {"450 nm": 52, "550 nm": 59, "633 nm": 56, "650 nm": 56}, "permittivity_at_633_nm": {"ε1": -2.9, "ε2": 19}, "dip_in_reflectance": {"wavelength_nm": 440, "reflectance_percent": 52}, "interband_ε2": {"0.5 eV": 48, "0.75 eV": 30, "1 eV": 24, "1.25 eV": 25, "1.5 eV": 22, "2 eV": 19, "3 eV": 11, "5 eV": 2.8}, "plasmonic_quality_−ε1/ε2_at_633_nm": 0.15, "colour_CIELAB": {"L*": 81, "a*": -3, "b*": 5, "C*": 6}, "sunlight_absorbed_by_an_opaque_piece_percent": 42, "daylight_through_a_10_nm_film_percent": 27, "width_of_hyperbolic_range_eV": 0.0, "absorption_of_a_small_sphere_in_water_um2_per_um3": {"400 to 700 nm": 20, "700 to 1350 nm": 5.8}, "mean_interband_ε2_from_800_to_2500_nm": 28}, "ground_state": {"method": "r²SCAN", "program": "dft", "energy_above_hull_meV_per_atom": 42, "magnetic_order": "none"}, "notes_on_the_results": {"notes": ["The free electrons' plasma energy is 2.84 eV (1.4 along a, 2.9 along b and 3.7 along c). The plasmon is given for light polarised along c, where the crystal conducts best. With the transitions between bands, the lowest plasmon lies at 9.39 eV, where that polarisation's ε₁ rises through zero and ε₂, with the free electrons' part, is 0.53.", "For light polarised along c, the ε₂ of the transitions between bands is already over 1 at 0.3 eV, the lowest energy that is looked at, so no onset is given. A clear window, in which it stays under 1 just above the plasmon, is looked for only where the plasmon lies under 5 eV.", "At 633 nm, by axis, ε is −0.30 + 24i along a, 1.4 + 15i along b and −9.8 + 17i along c. Depending on the polarisation, it reflects 57% along a, 47% along b and 65% along c, a contrast of 17 points by the unrounded values.", "The absorption of a small sphere of it in water has no strong, clear peak between 0.5 and 5 eV, but rises to 188 μm² per μm³ by 5 eV. The sphere's plasmon needs ε₁ near −3.5 and a small ε₂.", "From 0.3 eV, the lowest energy that is looked at, to 2.14 eV, ε₁ is negative for one polarisation and positive for another. But to count as hyperbolic it has to be larger in size than ε₂ in both, and no such range is 0.05 eV wide. Within that stretch it comes nearest at 0.31 eV, where ε is 28 + 59i along a, −65 + 113i along b and −110 + 138i along c."]}, "run_times": {"this_property": ["r²SCAN single point with independent-particle optics (12 atoms, 200 k-points, 100-point k-mesh for the optics, 183 bands, k·p interpolation between the k-points): 2.5 min on 4 vCPUs (AMD EPYC)."]}}